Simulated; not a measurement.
{"formula": "Hf2Al3C4", "space_group": "P6_3/mmc", "property": "electron–phonon coupling and superconductivity", "method": {"name": "An attempt at harmonic phonons and their coupling to the electrons by linear response in r²SCAN, without spin–orbit coupling", "program": "dft", "known_error": "In our tests, several metals that have been made had an imaginary phonon in PBEsol, and of the 48 that didn't, three had one in r²SCAN."}, "values": {"electron_phonon_coupling_lambda": null, "superconducting_temperature_K": null}, "structure": {"cell": {"a": 3.324, "c": 22.055}, "sites": [["Hf", "4f", "1/3", "2/3", 0.5578], ["Al", "2c", "1/3", "2/3", 0.25], ["Al", "4e", 0, 0, 0.1588], ["C", "2a", 0, 0, 0], ["C", "2b", 0, 0, 0.25], ["C", "4f", "1/3", "2/3", 0.1273]], "relaxed_in": "r²SCAN", "starting_structure": "a calculated one from the Materials Project"}, "ground_state": {"method": "r²SCAN", "program": "dft", "energy_above_hull_meV_per_atom": 0, "magnetic_order": "none"}, "notes_on_the_results": {"notes": ["No value is given. In r²SCAN it has an imaginary harmonic phonon, of 6.6i meV at q = (0.25, 0.25, 0) in the reciprocal axes of the cell that is given. The crystal may distort, or be held by its atoms' own motion, or the functional may be wrong. In that phonon, Al has 81% of the atoms' mean square displacement and C 18%. That displacement is 86% along c and 14% in the plane of a and b. Of the mean square motion between Al and its nearest neighbours (C), 1% is along the bonds and the rest across them."]}, "run_times": {"this_property": ["r²SCAN single point, 2 runs (18 atoms): 6 s (49 k-points) and 29 s (675 k-points) on 4 vCPUs (Intel Xeon).", "r²SCAN relaxation (18 atoms, 242 k-points, 3 steps): 9 s on 4 vCPUs (AMD EPYC 9R45).", "r²SCAN DFPT electron–phonon coupling with its ground state, Boltzmann resistivity and Eliashberg equations, stopped early after an imaginary phonon (18 atoms, 432 k-points, 16-point q-mesh): 3.9 min on 60 vCPUs (AMD EPYC).", "Together these used 4.0 vCPU-hours."]}}